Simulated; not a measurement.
{"formula": "AlVAsO6", "space_group": "P4_2nm", "property": "band gap", "method": {"name": "HSE06, without phonons or spin–orbit coupling", "program": "dft", "known_error": "In our tests on seven magnetic oxides of Ti or V, HSE06's gap was 0.9 to 2.2 eV wider than the measured one."}, "notes": ["HSE06's band edges were sought on its k-mesh, at points where the ground state's bands lie at or near their edges, and where its own levels pointed to a narrower gap. So a place that symmetry doesn't fix is usually taken from those bands, and is only rough.", "Excitations within a partly filled d shell can absorb light far below this gap.", "Coordinates of k are in the reciprocal axes of the conventional cell.", "The remaining notes are on the crystal's structure and ground state.", "r²SCAN+U can choose the wrong magnetic order, or give one to a crystal that really has none.", "A U can give moments to a compound with one d electron that really has none, as it does the metal SrVO₃, and VO₂, whose ions really pair."], "values": {"band_gap_eV": 3.02, "gap_type": "indirect", "valence_top_at": "Γ", "conduction_bottom_at": "near k = (0.39, 0.39, 0)", "least_direct_gap_eV": 3.43, "least_direct_gap_at": "near k = (0.4, 0.2, 0)", "sizes_of_the_largest_moments_within_atomic_spheres_μB": {"V": 0.81}}, "structure": {"cell": {"a": 4.384, "c": 8.632}, "sites": [["Al", "2a", 0, 0, 0], ["V", "2a", 0, 0, 0.3319], ["As", "2a", 0, 0, 0.665], ["O", "4c", 0.1916, 0.1916, 0.8274], ["O", "4c", 0.1938, 0.1938, 0.5048], ["O", "4c", 0.2029, 0.2029, 0.1622]], "relaxed_in": "r²SCAN+U (U = 1 eV on V)", "starting_structure": "a calculated one from the Alexandria database"}, "ground_state": {"method": "r²SCAN+U", "program": "dft", "energy_above_hull_meV_per_atom": 0, "band_gap_eV": 1.72, "magnetic_order": "antiferromagnetic"}, "run_times": {"this_property": ["HSE06 single point with band energies (18 atoms, 75 k-points, bands at 8 k-points, spin-polarised): 62 s on 16 vCPUs (AMD EPYC)."]}}